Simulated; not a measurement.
{"material": "amorphous SiO₂/largely crystalline HfO₂ with an oxide layer of 75% Zr and 25% Y", "family": "dipole layers between amorphous silica and largely crystalline hafnia", "design": {"dopant": "Y", "codopant": "Zr", "share": 75}, "added_cations_1e14_per_cm2": {"Y": 1.81, "Zr": 5.44}, "method": "Learned potentials made this structure. NEP89 quenched the two films, and PET-MAD relaxed them, and then, with every mass set to 25 u, melted the middle of the stack at 5000 K, held it at 3200 K for 4.5 ps, cooled it to 1400 K in 9 ps and then to 100 K, and relaxed it. r²SCAN at 500 eV (PAW, Γ point, dipole correction) then relaxed it for up to 12 steps, towards 0.12 eV/Å. Atoms tagged 0 stayed where the potentials put them, and those tagged 2 moved as one body. The undoped stacks' and crystalline oxides' values were calculated beforehand in the DFT code, with the same PAW files. A threshold shift is the vacuum step of a blank, which is the same stack with a layer of HfO₂, less this stack's.", "check_against_measurements": "This method missed its check: for six elements, differences between mean shifts were 0.32 V off, where 0.25 was allowed and predicting no change gives 0.44. That supports a large change's direction, and not its size. The other quantities are unchecked. Measured with Y alone, in other stacks: −0.14 V for 0.1 nm of its oxide, and −0.22 V for 0.7 nm (Zheng et al., IEEE Transactions on Electron Devices, 2022). No measured shift was compared for Zr.", "limits": "There is no silicon channel, gate metal or fixed charge, and the layer was put at the interface by hand. The potentials have no explicit long-range electrostatics. PET-MAD's energies favour large dipoles more than r²SCAN's do, so it probably exaggerates differences between layers. The slab's free faces can set its gap. The melt's height is fixed by an assumed volume for each oxide, which the added thickness mostly repeats.", "note": "This is one small glass. Its step scatters from glass to glass by 0.6 to 1.2 V, depending on the layer, so only the mean of many is a prediction. A state's shares are as the DFT code divides it among the atoms, and another division would give other shares.", "zero_of_the_shifts": "The blank only adds HfO₂ to HfO₂, which should shift nothing, yet its vacuum step lies 0.26 ± 0.05 V from that of the stack with no layer, for an unknown cause. So the zero of these shifts is unsure by about that much, and those from the blank were mostly more negative than the measured ones. This layer's mean shift is negative from the blank and positive from the stack with no layer, so the calculation doesn't show which way it moves a threshold.", "threshold_shift_of_all_cells_V": {"mean": -0.12, "standard_error": 0.061, "cells": 127, "mean_from_the_stack_with_no_layer": 0.141}, "r2SCAN": {"vacuum_step_hafnia_less_silica_eV": -1.396, "slab_gap_eV": 3.965, "highest_filled_state_shares": {"Si": 0.02, "O": 0.96, "Hf": 0.02, "Y": 0.0, "Zr": 0.0}, "lowest_empty_state_shares": {"Si": 0.0, "O": 0.35, "Hf": 0.36, "Y": 0.0, "Zr": 0.29}, "threshold_shift_V": 0.434, "largest_force_left_eV_per_angstrom": 0.354, "dopants": {"Y": {"effective_coordination_number": 5.93, "oxygen_bond_angstrom": 2.305, "share_of_its_oxygens_on_Si": 0.17, "share_of_its_oxygens_on_Hf": 0.75}, "Zr": {"effective_coordination_number": 4.6, "oxygen_bond_angstrom": 2.048, "share_of_its_oxygens_on_Si": 0.33, "share_of_its_oxygens_on_Hf": 0.48}}, "Si_O_Si_bridges": 42, "oxygens_on_one_Si": 12, "O_O_bonds": 0}, "structure_from_the_learned_potentials": {"cell_angstrom": [10.5, 10.5, 29.0], "elements": "Si O Si O O Si Si O Si O O O O Si O Si O O O O Si O Si O O Si Si Si O O O O Si O O Si O O O Si O O O Si O Si O O O O O O O Si Si O O O O O O O Si Si Si O Si O O Si O O Hf Hf Hf Hf Hf O O O Hf Hf O Hf Hf O O O O O O Hf O O O O O O Hf Hf O Hf O O O O O O Hf O O O Hf O Hf O Hf Hf O O O O O Hf O Hf O O O O O Hf Hf O Hf Hf O O O O O O O O Y O Zr O O O O Zr O Zr Y O O O O O O Zr O O Zr O Zr", "tags": "11110010100100000000010111100001010100101010001010110011000111111111001122212222211122112112121211111212111212122212112122121212122112212111212211111111111111111111111", "positions_angstrom": [[7.287, 4.839, 9.052], [6.274, 4.42, 12.705], [10.451, 3.689, 12.346], [7.89, 1.212, 14.079], [0.617, 8.298, 5.674], [5.634, 7.336, 8.355], [5.669, 3.56, 11.444], [6.863, 6.361, 8.805], [9.76, 8.796, 11.762], [8.092, 10.269, 7.751], [0.619, 5.64, 5.81], [5.053, 7.845, 9.763], [3.835, 1.949, 5.184], [0.667, 4.243, 6.64], [4.625, 6.351, 7.529], [8.202, 0.136, 6.156], [4.425, 3.103, 7.426], [7.179, 9.641, 5.344], [0.771, 4.534, 8.239], [8.822, 2.155, 8.385], [4.677, 1.736, 8.264], [6.264, 4.008, 9.991], [8.435, 2.931, 7.018], [2.301, 10.132, 9.945], [6.639, 3.896, 15.41], [2.699, 4.764, 11.423], [3.412, 0.633, 10.594], [1.352, 7.004, 6.27], [7.817, 1.752, 6.033], [5.42, 7.312, 5.183], [9.778, 3.491, 6.318], [0.082, 0.873, 12.039], [3.579, 0.453, 5.827], [5.422, 5.915, 14.742], [2.006, 3.444, 6.208], [4.991, 8.761, 11.101], [9.753, 10.49, 5.676], [1.272, 7.04, 7.904], [3.707, 8.344, 11.987], [5.799, 8.831, 5.749], [4.793, 10.288, 10.57], [2.869, 7.014, 5.722], [1.459, 3.736, 11.714], [7.788, 0.97, 8.799], [6.238, 1.427, 8.588], [0.658, 9.84, 6.172], [8.607, 5.101, 9.958], [2.009, 0.063, 5.617], [10.283, 9.263, 10.259], [0.725, 9.852, 7.781], [8.261, 0.776, 10.376], [8.789, 9.816, 12.614], [3.978, 0.544, 7.405], [3.627, 3.347, 6.03], [9.438, 6.019, 10.997], [0.296, 1.206, 9.526], [5.976, 8.555, 7.342], [4.214, 4.76, 5.431], [7.401, 4.099, 7.541], [0.289, 6.372, 10.196], [4.405, 3.254, 14.171], [3.774, 1.872, 9.607], [5.599, 4.394, 14.193], [1.276, 5.857, 9.051], [9.792, 1.462, 10.755], [4.09, 3.958, 11.434], [0.8, 10.168, 9.363], [8.87, 7.446, 11.486], [4.566, 9.791, 5.266], [4.319, 6.324, 5.926], [9.49, 2.964, 11.224], [2.592, 5.454, 9.923], [6.841, 4.368, 22.286], [9.428, 2.614, 23.384], [4.178, 9.617, 23.377], [1.696, 6.17, 19.565], [9.43, 9.614, 23.382], [8.281, 0.868, 23.81], [5.432, 6.115, 21.801], [2.71, 6.117, 21.996], [1.594, 4.368, 22.288], [5.554, 6.216, 19.444], [6.154, 4.364, 20.157], [0.593, 2.407, 19.626], [9.427, 6.113, 23.383], [5.472, 4.37, 23.76], [9.763, 0.836, 19.643], [1.306, 4.305, 20.165], [0.222, 7.87, 23.75], [10.383, 9.134, 17.674], [1.192, 2.217, 17.769], [1.594, 7.868, 22.28], [1.572, 8.205, 20.063], [8.28, 4.368, 23.812], [6.611, 7.81, 20.174], [0.221, 4.363, 23.758], [9.273, 3.422, 19.012], [2.045, 4.333, 15.801], [2.913, 9.812, 19.417], [5.242, 2.585, 19.628], [3.548, 6.02, 19.344], [6.843, 7.862, 22.282], [0.99, 7.317, 15.206], [2.707, 2.62, 22.0], [4.447, 0.599, 19.521], [3.754, 3.351, 18.626], [9.812, 9.809, 15.283], [0.183, 2.61, 21.802], [8.192, 1.685, 18.691], [7.962, 6.113, 21.99], [0.762, 5.79, 17.83], [5.428, 2.626, 21.801], [6.844, 0.867, 22.282], [2.707, 9.618, 21.989], [9.961, 9.103, 19.636], [5.47, 0.869, 23.749], [6.832, 0.336, 12.526], [6.095, 9.658, 19.412], [8.281, 7.86, 23.81], [3.989, 1.545, 16.123], [7.957, 2.619, 21.995], [3.031, 7.871, 23.807], [1.754, 0.818, 20.186], [4.178, 2.619, 23.386], [9.632, 7.114, 19.515], [1.592, 0.867, 22.282], [9.834, 5.207, 12.373], [3.031, 0.866, 23.808], [9.069, 5.38, 16.476], [0.18, 9.618, 21.796], [5.472, 7.868, 23.753], [8.44, 9.422, 16.781], [6.843, 5.961, 16.255], [3.03, 4.371, 23.817], [4.179, 6.118, 23.386], [9.191, 5.43, 18.51], [5.43, 9.613, 21.794], [5.352, 0.458, 14.023], [7.284, 5.696, 18.299], [6.862, 1.021, 20.138], [0.187, 6.113, 21.803], [3.069, 8.74, 14.923], [0.221, 0.862, 23.756], [7.954, 9.615, 22.0], [6.367, 1.694, 15.819], [2.568, 5.852, 12.637], [2.347, 7.721, 13.226], [1.565, 0.614, 14.755], [10.352, 2.985, 13.8], [8.137, 9.532, 18.858], [3.086, 1.082, 12.11], [9.917, 0.889, 13.898], [8.32, 0.998, 16.845], [2.825, 2.908, 16.968], [4.537, 8.56, 16.663], [2.571, 9.59, 17.476], [6.423, 2.474, 18.017], [6.172, 9.888, 17.3], [0.618, 8.477, 12.633], [6.304, 8.964, 12.005], [4.437, 8.538, 19.021], [1.269, 9.398, 15.876], [5.269, 6.631, 17.351], [7.552, 7.807, 16.034], [3.572, 1.369, 14.008], [6.038, 2.012, 11.735], [0.526, 5.537, 15.818]]}, "structure_after_r2SCAN": {"cell_angstrom": [10.5, 10.5, 29.0], "elements": "Si O Si O O Si Si O Si O O O O Si O Si O O O O Si O Si O O Si Si Si O O O O Si O O Si O O O Si O O O Si O Si O O O O O O O Si Si O O O O O O O Si Si Si O Si O O Si O O Hf Hf Hf Hf Hf O O O Hf Hf O Hf Hf O O O O O O Hf O O O O O O Hf Hf O Hf O O O O O O Hf O O O Hf O Hf O Hf Hf O O O O O Hf O Hf O O O O O Hf Hf O Hf Hf O O O O O O O O Y O Zr O O O O Zr O Zr Y O O O O O O Zr O O Zr O Zr", "tags": "11110010100100000000010111100001010100101010001010110011000111111111001122212222211122112112121211111212111212122212112122121212122112212111212211111111111111111111111", "positions_angstrom": [[7.254, 4.826, 9.036], [6.212, 4.261, 12.599], [10.418, 3.699, 12.302], [7.86, 1.266, 13.803], [0.617, 8.298, 5.674], [5.634, 7.336, 8.355], [5.613, 3.432, 11.343], [6.863, 6.361, 8.805], [9.725, 8.75, 11.672], [8.092, 10.269, 7.751], [0.619, 5.64, 5.81], [4.939, 7.796, 9.702], [3.835, 1.949, 5.184], [0.667, 4.243, 6.64], [4.625, 6.351, 7.529], [8.202, 0.136, 6.156], [4.425, 3.103, 7.426], [7.179, 9.641, 5.344], [0.771, 4.534, 8.239], [8.822, 2.155, 8.385], [4.677, 1.736, 8.264], [6.2, 3.982, 9.92], [8.435, 2.931, 7.018], [2.307, 10.075, 9.897], [6.775, 3.815, 15.184], [2.656, 4.628, 11.332], [3.413, 0.564, 10.568], [1.352, 7.004, 6.27], [7.817, 1.752, 6.033], [5.42, 7.312, 5.183], [9.778, 3.491, 6.318], [0.076, 0.91, 12.096], [3.579, 0.453, 5.827], [5.255, 5.674, 14.566], [2.006, 3.444, 6.208], [5.005, 8.66, 11.05], [9.753, 10.49, 5.676], [1.272, 7.04, 7.904], [3.752, 8.232, 11.96], [5.799, 8.831, 5.749], [4.798, 10.213, 10.59], [2.869, 7.014, 5.722], [1.361, 3.656, 11.54], [7.788, 0.97, 8.799], [6.238, 1.427, 8.588], [0.658, 9.84, 6.172], [8.593, 5.044, 9.931], [2.009, 0.063, 5.617], [10.254, 9.269, 10.202], [0.725, 9.852, 7.781], [8.265, 0.745, 10.366], [8.783, 9.774, 12.513], [3.978, 0.544, 7.405], [3.627, 3.347, 6.03], [9.421, 6.001, 10.927], [0.309, 1.211, 9.573], [5.976, 8.555, 7.342], [4.214, 4.76, 5.431], [7.401, 4.099, 7.541], [0.29, 6.361, 10.165], [4.582, 2.836, 14.305], [3.777, 1.819, 9.607], [5.555, 4.15, 14.091], [1.29, 5.85, 9.03], [9.782, 1.446, 10.789], [4.023, 3.804, 11.39], [0.798, 10.171, 9.349], [8.829, 7.419, 11.383], [4.566, 9.791, 5.266], [4.319, 6.324, 5.926], [9.392, 2.924, 11.284], [2.606, 5.419, 9.884], [6.768, 4.064, 21.859], [9.356, 2.311, 22.957], [4.105, 9.313, 22.95], [1.712, 5.839, 19.084], [9.358, 9.311, 22.955], [8.209, 0.564, 23.383], [5.359, 5.812, 21.374], [2.637, 5.813, 21.57], [1.522, 4.064, 21.861], [5.56, 5.942, 18.999], [6.06, 4.056, 19.72], [0.556, 2.137, 19.176], [9.355, 5.81, 22.957], [5.399, 4.067, 23.334], [9.651, 0.613, 19.203], [1.304, 4.002, 19.751], [0.149, 7.566, 23.323], [10.34, 8.944, 17.307], [1.023, 1.954, 17.298], [1.522, 7.564, 21.854], [1.564, 7.865, 19.665], [8.207, 4.064, 23.385], [6.578, 7.506, 19.782], [0.148, 4.059, 23.331], [9.268, 3.238, 18.603], [2.103, 4.066, 15.449], [2.887, 9.49, 19.125], [5.088, 2.294, 19.205], [3.559, 5.69, 18.845], [6.771, 7.559, 21.855], [1.217, 7.118, 14.946], [2.634, 2.316, 21.574], [4.395, 0.306, 19.216], [3.55, 2.894, 18.155], [9.759, 9.668, 14.989], [0.11, 2.306, 21.375], [8.114, 1.586, 18.33], [7.889, 5.81, 21.563], [0.788, 5.446, 17.36], [5.356, 2.322, 21.374], [6.772, 0.564, 21.856], [2.634, 9.315, 21.562], [9.934, 8.852, 19.253], [5.398, 0.565, 23.322], [6.854, 0.21, 12.306], [6.081, 9.382, 19.076], [8.208, 7.557, 23.383], [3.999, 0.951, 15.909], [7.884, 2.316, 21.569], [2.958, 7.568, 23.38], [1.646, 0.498, 19.75], [4.105, 2.315, 22.96], [9.668, 6.854, 19.065], [1.519, 0.564, 21.856], [9.842, 5.231, 12.318], [2.958, 0.562, 23.381], [9.121, 5.294, 16.007], [0.107, 9.315, 21.37], [5.399, 7.564, 23.326], [8.339, 9.262, 16.476], [6.863, 5.846, 15.878], [2.958, 4.067, 23.391], [4.107, 5.814, 22.959], [9.232, 5.22, 18.015], [5.358, 9.31, 21.367], [5.484, 0.041, 13.835], [7.289, 5.401, 17.869], [6.822, 0.758, 19.725], [0.114, 5.809, 21.376], [3.05, 8.978, 14.517], [0.148, 0.559, 23.329], [7.881, 9.311, 21.573], [6.257, 1.608, 15.482], [2.491, 5.681, 12.57], [2.283, 7.568, 13.056], [1.477, 0.592, 14.781], [10.392, 3.201, 13.848], [8.101, 9.14, 18.521], [3.02, 0.946, 12.073], [9.82, 0.908, 13.906], [8.3, 0.852, 16.508], [2.708, 2.453, 16.438], [4.528, 8.487, 16.334], [2.506, 9.292, 17.185], [6.297, 2.235, 17.641], [6.193, 9.699, 17.0], [0.596, 8.41, 12.506], [6.403, 8.796, 11.801], [4.419, 8.291, 18.658], [1.15, 9.21, 15.652], [5.354, 6.594, 17.005], [7.56, 7.694, 15.594], [3.522, 0.52, 13.944], [5.998, 1.89, 11.572], [0.567, 5.197, 15.277]]}, "run_times": ["melt and quench of 2 cells with the learned potential PET-MAD, 64 runs (167 atoms): 2,131 to 6,857 s each on 4 vCPUs (AMD EPYC, Intel Xeon).", "r²SCAN relaxation, 127 runs (167 atoms): 118 to 1,053 s each on 16 vCPUs (AMD EPYC, Intel Xeon).", "HSE06 single point, 4 runs (167 atoms): 379 to 1,100 s each on 16 vCPUs (AMD EPYC)."]}